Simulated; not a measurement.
{"formula": "Ti2NbIn", "space_group": "Cmcm", "property": "optical response and colour of a metal", "method": {"name": "r²SCAN", "program": "dft", "known_error": "In our tests on 21 metals, its reflectance near 633 nm missed the measured one by 4 percentage points in the median, but by 19 to 28 in copper, TiN and AuAl₂, and in an earlier test by 38 in VN."}, "notes": ["The spectrum is that of independent particles, without local fields or spin–orbit coupling. The free electrons' damping isn't calculated, but taken as 0.1 eV. The transitions between bands are smeared by 0.1 eV, and their lifetimes, which would smooth peaks and dips, are left out.", "A reflectance is a flat surface's at normal incidence, and the colour is that of its mirror reflection in daylight. They and ε are means over polarisations. The film is free-standing and has that mean ε, and the sunlight is AM1.5G. The sphere is far smaller than the wavelength, and a value for a range is a mean over photon energy. The dip is the lowest clear local minimum from 390 to 750 nm, and its place is only rough.", "The lowest plasmon is taken as the first energy at which ε₁ rises through zero with an ε₂ under 2, or under 5 if that zero is sharp. The strongest peak of energy loss can lie far higher. Over 8 eV ε₁ often grazes zero, so the plasmon can be many eV wide, and another zero could have counted. Its energy hasn't been tested against measurement."], "values": {"unscreened_plasma_energy_of_free_electrons_eV": 2.82, "least_unscreened_plasma_energy_over_polarisations_eV": 2.71, "polarisation_of_plasmon_and_onset": "none, as they are those of the mean ε", "lowest_plasmon_eV": 16.37, "interband_onset_eV": null, "reflectance_percent": {"450 nm": 50, "550 nm": 53, "633 nm": 52, "650 nm": 53}, "permittivity_at_633_nm": {"ε1": 3.2, "ε2": 21}, "dip_in_reflectance": {"wavelength_nm": 460, "reflectance_percent": 50}, "interband_ε2": {"0.5 eV": 85, "0.75 eV": 56, "1 eV": 35, "1.25 eV": 31, "1.5 eV": 25, "2 eV": 21, "3 eV": 18, "5 eV": 7.5}, "colour_CIELAB": {"L*": 78, "a*": -2, "b*": 3, "C*": 3}, "sunlight_absorbed_by_an_opaque_piece_percent": 42, "daylight_through_a_10_nm_film_percent": 21, "width_of_hyperbolic_range_eV": 0.0, "absorption_of_a_small_sphere_in_water_um2_per_um3": {"400 to 700 nm": 13, "700 to 1350 nm": 5.2}, "mean_interband_ε2_from_800_to_2500_nm": 43}, "structure": {"cell": {"a": 6.246, "b": 9.726, "c": 4.766}, "sites": [["Ti", "8g", 0.2508, 0.0987, 0.25], ["Nb", "4c", 0, 0.8672, 0.25], ["In", "4c", 0, 0.3425, 0.25]], "relaxed_in": "r²SCAN", "starting_structure": "a guess, made by putting other elements into another crystal's structure, and relaxing or resizing it with learned potentials"}, "ground_state": {"method": "r²SCAN", "program": "dft", "energy_above_hull_meV_per_atom": 0, "magnetic_order": "none"}, "notes_on_the_results": {"notes": ["The free electrons' plasma energy is 2.82 eV (3.0 along a, 2.7 along b and 2.7 along c). The mean ε₁ first rises through zero at 1.56 eV, but with an ε₂ of 24 that is too damped to count as a plasmon. The lowest zero that is sharp, or has little loss, is the plasmon at 16.37 eV.", "The mean ε₂ of the transitions between bands is already over 1 at 0.3 eV, the lowest energy that is looked at, so no onset is given. A clear window, in which it stays under 1 just above the plasmon, is looked for only where the plasmon lies under 5 eV.", "At 633 nm, depending on the polarisation, it reflects 51% along a, 53% along b and 53% along c, a contrast of 2 points.", "The absorption of a small sphere of it in water has no strong, clear peak between 0.5 and 5 eV, but rises to 69 μm² per μm³ by 5 eV. The sphere's plasmon needs ε₁ near −3.5 and a small ε₂.", "From 0.59 eV to 1.94 eV, ε₁ is negative for one polarisation and positive for another, and that is the widest of several such stretches. But to count as hyperbolic it has to be larger in size than ε₂ in both, and no such range is 0.05 eV wide. Within that stretch it comes nearest at 0.76 eV, where ε is −19 + 65i along a, 6.0 + 55i along b and −15 + 52i along c."]}, "run_times": {"this_property": ["r²SCAN single point with independent-particle optics (8 atoms, 420 k-points, 210-point k-mesh for the optics, 125 bands, k·p interpolation between the k-points): 99 s on 4 vCPUs (Intel Xeon)."]}}